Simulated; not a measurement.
{"formula": "MgB7", "space_group": "Imma", "property": "electronic permittivity and Born charges", "method": {"name": "HSE06 perturbation theory, with the ions held, on the structure from r²SCAN", "program": "dft", "known_error": "In our tests of HSE06 on 19 crystals without moments, the electronic permittivity was typically 2% from the measured one, and at worst 35% too low."}, "notes": ["The indices and the reflectance, at normal incidence, hold well below the gap and above the vibrations, and the polarisability is by Clausius and Mossotti's relation. A single permittivity is a mean over directions, and the single index and the reflectance follow from the mean electronic permittivity. The principal indices are listed lowest first, and the birefringence is their spread.", "Tensors have x along a and y in the plane of a and b, and a Born tensor is that of the atom at its site's listed position, with a row for each direction of the field. An element's sites are numbered in the structure's order.", "The structure's stability wasn't tested in HSE06.", "The remaining notes are on the crystal's structure and ground state.", "The gap in r²SCAN is typically 20 to 30% too narrow, by our tests."], "structure": {"cell": {"a": 5.957, "b": 10.436, "c": 8.1}, "sites": [["Mg", "4c", 0.25, 0.25, 0.25], ["Mg", "4e", 0, 0.25, 0.6348], ["B", "8h", 0, 0.0825, 0.1761], ["B", "8h", 0, 0.1411, 0.3843], ["B", "8h", 0, 0.1662, 0.9755], ["B", "16j", 0.1557, 0.0637, 0.8368], ["B", "16j", 0.2468, 0.078, 0.0447]], "relaxed_in": "r²SCAN", "starting_structure": "a measured one from the Crystallography Open Database"}, "values": {"electronic_permittivity": 8.17, "refractive_index": 2.86, "principal_refractive_indices": [2.836, 2.841, 2.9], "birefringence": 0.064, "reflectance_below_the_gap": 0.232, "electronic_polarisability_Å3_per_formula_unit": 10.6, "electronic_permittivity_tensor": [[8.04, 0, 0], [0, 8.41, 0], [0, 0, 8.07]], "born_charges_e": [{"site": "Mg1", "mean": 2.22, "tensor": [[2.09, 0, 0.18], [0, 2.57, 0], [0.24, 0, 2.01]]}, {"site": "Mg2", "mean": 2.9, "tensor": [[2.55, 0, 0], [0, 3.2, 0], [0, 0, 2.95]]}, {"site": "B1", "mean": -0.26, "tensor": [[-0.61, 0, 0], [0, -0.49, 0.49], [0, 0.34, 0.3]]}, {"site": "B2", "mean": -0.94, "tensor": [[-1.29, 0, 0], [0, -0.31, -0.05], [0, -0.06, -1.23]]}, {"site": "B3", "mean": -0.36, "tensor": [[-0.52, 0, 0], [0, 0.05, -0.13], [0, 0.02, -0.61]]}, {"site": "B4", "mean": -0.35, "tensor": [[-0.27, 0.04, -0.32], [0.05, -0.68, 0], [-0.22, 0.03, -0.12]]}, {"site": "B5", "mean": -0.14, "tensor": [[0.31, 0.39, 0.36], [0.55, -0.39, 0.15], [0.34, 0.09, -0.36]]}]}, "ground_state": {"method": "r²SCAN", "program": "dft", "energy_above_hull_meV_per_atom": 0, "magnetic_order": "none"}, "notes_on_the_results": {"notes": ["The field's k-mesh was a little too coarse. So the response is corrected by two thirds of the change that r²SCAN shows from that mesh to a converged one, since HSE06's electronic permittivity changed by about that share in our tests. Uncorrected, its mean is 7.99."]}, "run_times": {"this_property": ["HSE06 single point (32 atoms, 3×3×3 k-mesh): 21 s on 16 vCPUs (AMD EPYC).", "HSE06 DFPT permittivity and Born charges with their ground state (32 atoms, 3×3×3 k-mesh): 21 min on 16 vCPUs (Intel Xeon).", "r²SCAN DFPT permittivity and Born charges with their ground state, 2 runs (32 atoms): 70 s (3×3×3 k-mesh) and 77 s (72 k-points, 288-point k-mesh for the field's response in a reduced basis) on 16 vCPUs (AMD EPYC).", "Together these used 6.4 vCPU-hours."]}}